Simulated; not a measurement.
{"formula": "Pb6CdTeO10", "space_group": "C222_1", "property": "band gap", "method": {"name": "HSE06, without phonons or spin–orbit coupling, but for the values that name the coupling", "program": "dft", "known_error": "In our tests on 150 semiconductors to which it gave 1 to 4 eV, HSE06 missed the measured gap by 0.3 eV on average, and was up to about 1 eV too narrow in ionic ones."}, "notes": ["The change that spin–orbit coupling makes to the gap is from HSE06 made self-consistent with it.", "HSE06's band edges weren't searched for again with the coupling, so its gap with that may really be narrower.", "In our tests on 16 gaps under 4 eV, HSE06 with the coupling was 0.2 eV narrower than measured on average, and it can be 1 eV narrower in an ionic crystal.", "Coordinates of k are in the reciprocal axes of the conventional cell."], "caution": "The crystal's structure or ground state is in some doubt; see the notes after the results.", "structure": {"cell": {"a": 9.233, "b": 11.643, "c": 11.396}, "sites": [["Pb", "4a", 0.1979, 0, 0], ["Pb", "4b", 0, 0.4932, 0.25], ["Pb", "8c", 0.002, 0.2794, 0.9839], ["Pb", "8c", 0.2112, 0.214, 0.2617], ["Cd", "4b", 0, 0.9234, 0.25], ["Te", "4a", 0.8247, 0, 0], ["O", "8c", 0.0186, 0.0603, 0.3985], ["O", "8c", 0.125, 0.3779, 0.6538], ["O", "8c", 0.1459, 0.1728, 0.8712], ["O", "8c", 0.1692, 0.1396, 0.5925], ["O", "8c", 0.184, 0.431, 0.8952]], "relaxed_in": "r²SCAN", "starting_structure": "a calculated one from the Materials Project"}, "values": {"band_gap_eV": 3.06, "gap_type": "indirect", "valence_top_at": "zone-boundary point k = (0, 1, 0)", "conduction_bottom_at": "Γ", "least_direct_gap_eV": 3.24, "least_direct_gap_at": "Γ", "band_gap_with_spin_orbit_eV": 2.93, "least_direct_gap_with_spin_orbit_eV": 3.12}, "ground_state": {"method": "r²SCAN", "program": "dft", "energy_above_hull_meV_per_atom": 1, "band_gap_eV": 2.58, "band_gap_with_spin_orbit_eV": 2.44, "magnetic_order": "none"}, "notes_on_the_results": {"notes": ["The remaining notes are on the crystal's structure and ground state.", "The ground state's band edges weren't searched for again with spin–orbit coupling, so its gap with that may be too wide."]}, "run_times": {"this_property": ["HSE06 single point with band energies (36 atoms, 18 k-points, bands at 7 k-points): 64 s on 32 vCPUs (AMD EPYC).", "HSE06 single point (36 atoms, 8 k-points): 36 s on 16 vCPUs (AMD EPYC).", "HSE06+SOC single point (36 atoms, 8 k-points): 2.5 min on 32 vCPUs (AMD EPYC).", "Together these used 2.1 vCPU-hours."]}}